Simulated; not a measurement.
{"formula": "Fe6GaSi", "space_group": "P4/mmm", "property": "magnetic moments under pressure", "method": {"name": "r²SCAN, from cells of slightly less and more volume with the shape and atoms relaxed, at 0 K", "program": "dft", "known_error": "In our tests of r²SCAN on three strongly magnetic metals, the net moment's fall with pressure was within 12% of the measured one in two of them, but three times too small in YFe₂, and in 29 crystals whose d ln m/d ln V was 1 or more, another meta-GGA found no magnetic order in half, and typically differed by a factor of two in the rest."}, "notes": ["The remaining notes are on the crystal's structure and ground state.", "r²SCAN puts the magnetic metals Cr, Fe and Co too low in energy beside many of their compounds, so one that has been made can seem unstable, most of all where that element is among its competing phases.", "r²SCAN can give a metal moments that are too large, or that the real one lacks, and can choose the wrong order."], "caution": "The crystal's structure or ground state is in some doubt; see the notes after the results.", "values": {"log_moment_slope_with_log_volume": 0.77, "hydrostatic_bulk_modulus_GPa": 172}, "structure": {"cell": {"a": 3.613, "c": 7.225}, "sites": [["Fe", "1a", 0, 0, 0], ["Fe", "1b", 0, 0, 0.5], ["Fe", "4i", 0, 0.5, 0.2554], ["Ga", "1c", 0.5, 0.5, 0], ["Si", "1d", 0.5, 0.5, 0.5]], "relaxed_in": "r²SCAN", "starting_structure": "a guess, made by putting other elements into another crystal's structure, and relaxing or resizing it with learned potentials"}, "ground_state": {"method": "r²SCAN", "program": "dft", "energy_above_hull_meV_per_atom": 2, "magnetic_order": "ferromagnetic"}, "notes_on_the_results": {"notes": ["With 2% less and more volume (steps of 0.02 in ln V), and the shape and atoms relaxed, in the same magnetic order, the pressure changes by +3.62 and −3.26 GPa, which is a bulk modulus of 172 GPa. Each 1% of volume changes a by 0.34% and c by 0.32%.", "The integral of the spin density's size, which is 2.08 μB per atom, changes by −1.53% when squeezed and by +1.55% when stretched, so d ln m/d ln V is 0.77. The net moment changes by −0.170 and +0.177 μB per formula unit.", "The remaining notes are on the crystal's structure and ground state.", "Learned potentials relaxed some other structures of this formula and put them higher, and DFT didn't calculate them, so one may still be lower."]}, "run_times": {"this_property": ["r²SCAN relaxation in a fixed cell, 7 runs (8 atoms, 968 k-points, spin-polarised): from 11 s (1 step) to 17 s (2 steps) on 16 vCPUs (AMD EPYC), summing to 1.7 min."]}}